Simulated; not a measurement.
{"formula": "Sr2SnS4", "space_group": "Ama2", "property": "vacancy", "of": {"defect": "Sr vacancy", "site": ["Sr", "4b", 0.25, 0.1912, 0.4607], "charge": 0}, "method": {"name": "r²SCAN+rVV10 supercell, relaxed in a fixed cell", "program": "dft", "known_error": "In 25 pure metals the vacancy's energy was 0.3 eV from the measured one on average and up to 1.1 eV off, and five vacancies other than O's in compounds with a gap were 0.2 to 1.1 eV too low; no alloy or metallic compound was checked, and of magnetic compounds only two oxides, whose O vacancies were 0.3 and 0.9 eV too high."}, "notes": ["It is in a supercell of 84 atoms that repeats every 10.3 Å.", "In the compound the chemical potential of Sr is at most its element's, and wherever it is lower, the vacancy costs less by as much.", "Only the neutral defect was calculated, though in a crystal with a gap a charged one may cost less.", "An element's sites are numbered in the order in which the structure lists them.", "The values leave out spin–orbit coupling.", "The remaining notes are on the crystal's structure and ground state.", "The gap in r²SCAN+rVV10 is typically 20 to 30% too narrow, by our tests."], "structure": {"cell": {"a": 9.981, "b": 10.312, "c": 7.269}, "sites": [["Sr", "4a", 0, 0, 0], ["Sr", "4b", 0.25, 0.1912, 0.4607], ["Sn", "4b", 0.25, 0.2773, 0.9725], ["S", "4b", 0.25, 0.0701, 0.8145], ["S", "4b", 0.25, 0.4396, 0.7378], ["S", "8c", 0.0546, 0.2742, 0.1646]], "relaxed_in": "r²SCAN+rVV10", "starting_structure": "a measured one from the Crystallography Open Database"}, "values": {"formation_energy_with_its_atom_put_in_its_element_eV": 6.94, "element_as": "fcc Sr (space group Fm-3m, ferromagnetic in r²SCAN+rVV10, unlike the real metal; the moments lower that metal by about 8 meV per Sr atom)", "change_of_net_moment_muB": 0.0}, "ground_state": {"method": "r²SCAN+rVV10", "program": "dft", "energy_above_hull_meV_per_atom": 20, "magnetic_order": "none"}, "notes_on_the_results": {"notes": ["Of the sites that DFT relaxed, the cheapest is Sr2. With no atom moved, it would take 8.37 eV in a run without spin, and perhaps far less with spin.", "Relaxing moves the nearest atoms: 7 S by between 0.52 Å inwards and 0.28 Å outwards. That counts only the distance from the site, and the whole move is up to 1.63 Å. The distances that shorten by 0.4 Å or more, to under 3.6 Å, are 1 S–S from 3.61 to 2.10 Å and 1 S–Sn from 3.81 to 3.33 Å.", "The crystal's gap in r²SCAN+rVV10 is 3.03 eV, and the vacancy leaves 2.0 empty states in it, about 2.2 eV above the valence band.", "One Sr lies 11.8 Å away, about as far as the supercell reaches, yet its bond to one S, which is 8.7 Å from the defect, goes from 3.40 to 3.57 Å. So the distortion may be that of the defect and its copies together, and a lone one's may differ. A learned potential (PET-OMat) gave DFT its first guesses. It also pushed the atoms around this vacancy to look for other minima, and the lowest that it reached in that way led DFT to a higher form. Eight further starting structures for DFT had a new bond between two of the vacancy's anions. One of those gave the lowest form. Also relaxed: Sr2 from a pushed guess, 0.07 eV higher (its largest move is S's 2.04 Å and its shortest new contact is S–S at 2.10 Å); Sr1 from a starting structure with bonded anions, 0.40 eV higher (its largest move is S's 1.53 Å and its shortest new contact is S–S at 2.11 Å); Sr2 from a starting structure with bonded anions, 0.44 eV higher (its largest move is S's 1.83 Å and its shortest new contact is S–S at 2.13 Å); Sr1 from a pushed guess, 0.51 eV higher; Sr2 from a starting structure with bonded anions, 0.75 eV higher; Sr1 from a starting structure with bonded anions, 0.80 eV higher; Sr1 from a starting structure with bonded anions, 0.90 eV higher; Sr2 from its first guess, 0.93 eV higher; Sr1 from its first guess, 1.10 eV higher."]}, "run_times": {"this_property": ["The learned potential PET-OMat, relaxations of a supercell with a vacancy (83 atoms, 2 defect positions): 65 s on 16 vCPUs (AMD EPYC).", "r²SCAN+rVV10 relaxation in a fixed cell, 20 runs (3 k-points): from 32 s (83 atoms, 5 steps) to 3.5 min (83 atoms, spin-polarised, 11 steps) on 16 vCPUs, summing to 24 min.", "r²SCAN+rVV10 single point, 36 runs (83 atoms): from 15 s (3 k-points) to 83 s (12 k-points) on 16 vCPUs, summing to 27 min.", "r²SCAN+rVV10 single point, 2 runs (14 atoms): 10 s (18 k-points) and 39 s (72 k-points) on 4 vCPUs (Intel Xeon).", "Together these used 14 vCPU-hours.", "Its runs, timed or not, include those on the perfect crystal, but not any shared ones behind its element's energy."]}}